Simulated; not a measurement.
{"formula": "LaPuNIBr2", "space_group": "C2/m", "property": "orbital make-up of the electronic states", "method": {"name": "r²SCAN+rVV10, with Löwdin's projections of the states", "program": "our DFT code", "known_error": "In our tests on 61 crystals, our DFT code and VASP agreed within 0.05 eV on a centre and 1 point on a share nine times in ten, but another choice of orbitals often changes a share by 10 to 60% of itself, and typically moves a centre by 0.1 eV, or by 0.3 for an early metal's d and 0.7 for a metal's p."}, "notes": ["Our DFT code projects the states on free atoms' orbitals, made orthogonal by Löwdin's method, and our own script averages over energy, so counts and shares are approximate.", "A shell's centre is the mean energy of the middle 80% of its filled states, over all its element's atoms, and its marks are the means around their 10% and 90% points. Its count includes its share of the bonds, so a formally empty shell has one too.", "What a shell has below the lowest energy that is counted, as in the 2s bands of N, O and F, is left out, so its count can be short.", "Energies are from the valence-band top, and states are counted down to −12 eV. A shell may have gaps between its marks, so its centre is a mean and needn't be a level. Weight in a distant band can pull a mark far out, and the centre too.", "In reality the 5f states of Pu are much changed by spin–orbit coupling and by correlation, which are left out, so their figures are only a rough guide.", "The shares of the highest filled and the lowest empty state are means over any states that are degenerate with them. Those within 0.3 eV can differ, since a flatter band nearby can outweigh that state.", "The rest of the states lies in shells that aren't named, such as most elements' outer s, or in no orbital, as between the atoms. Most metals' empty p shells aren't projected on, so their neighbours' counts and shares take in part of that weight.", "The d shells of La and Pu are wide enough to take in part of the neighbours' states, so their weight in the filled states can be too high.", "The f shell of La is empty in the free atom, so its count is mixed in from other states, and its weight in the filled states depends much on the projection.", "These states are calculated without spin–orbit coupling, which would split Br 4p and I 5p.", "The remaining notes are on the crystal's structure and ground state.", "A partly filled 5f shell has several states in r²SCAN, and a calculation can end in one that is up to 0.1 eV per atom above the lowest, with another gap and another ranking of the magnetic orders.", "r²SCAN puts the filled 5f levels of plutonium too high and the empty ones too low, so the real gap may be much wider than r²SCAN's, as it was by 1.5 to 2 eV in our tests of three dioxides.", "With spin–orbit coupling a gap in r²SCAN+rVV10 is usually too narrow, so it needn't be nearer the real one than the gap without.", "r²SCAN+rVV10 can choose the wrong magnetic order, or give one to a crystal that really has none."], "caution": "The crystal's structure or ground state is in some doubt; see the notes after the results.", "structure": {"cell": {"a": 16.736, "b": 4.126, "c": 11.434, "beta": 118.33}, "sites": [["La", "4i", 0.1292, 0, 0.277], ["Pu", "4i", 0.4148, 0, 0.0434], ["N", "4i", 0.4324, 0, 0.8578], ["I", "4i", 0.3532, 0, 0.4824], ["Br", "4i", 0.061, 0, 0.7546], ["Br", "4i", 0.2257, 0, 0.1102]], "relaxed_in": "r²SCAN+rVV10", "starting_structure": "a calculated one from the Open Quantum Materials Database"}, "values": {"filled_shells": {"La 5d": {"electrons_per_atom": 1.4, "centre_eV": -3.26, "lower_mark_eV": -4.6, "upper_mark_eV": -2.0}, "La 4f": {"electrons_per_atom": 0.2, "centre_eV": -2.47, "lower_mark_eV": -3.8, "upper_mark_eV": -1.2}, "Pu 6d": {"electrons_per_atom": 1.5, "centre_eV": -3.57, "lower_mark_eV": -5.1, "upper_mark_eV": -1.5}, "Pu 5f": {"electrons_per_atom": 5.2, "centre_eV": -0.85, "lower_mark_eV": -2.6, "upper_mark_eV": -0.1}, "N 2p": {"electrons_per_atom": 3.9, "centre_eV": -2.67, "lower_mark_eV": -3.6, "upper_mark_eV": -1.7}, "I 5p": {"electrons_per_atom": 5.3, "centre_eV": -2.78, "lower_mark_eV": -4.0, "upper_mark_eV": -2.0}, "Br 4p": {"electrons_per_atom": 5.2, "centre_eV": -4.05, "lower_mark_eV": -5.1, "upper_mark_eV": -2.8}}, "shares_within_0.3_eV_of_the_valence_band_top_percent": {"Pu 5f": 90, "Pu 6d": 3, "Br 4p": 2, "N 2p": 2, "La 5d": 2, "the rest": 1}, "shares_within_0.3_eV_of_the_conduction_band_bottom_percent": {"Pu 5f": 87, "La 5d": 3, "N 2p": 3, "Pu 6d": 3, "Br 4p": 2, "La 4f": 1, "the rest": 1}, "shares_of_the_highest_filled_state_percent": {"Pu 5f": 92, "Pu 6d": 2, "N 2p": 2, "Br 4p": 2, "La 5d": 1, "La 4f": 1, "the rest": 1}, "shares_of_the_lowest_empty_state_percent": {"Pu 5f": 89, "La 5d": 4, "N 2p": 2, "Pu 6d": 2, "Br 4p": 1, "La 4f": 1, "the rest": 1}}, "ground_state": {"method": "r²SCAN+rVV10", "program": "our DFT code", "energy_above_hull_meV_per_atom": 11, "magnetic_order": "antiferromagnetic"}, "notes_on_the_results": {"notes": ["The remaining notes are on the crystal's structure and ground state.", "The crystal's strongest bonds, judged by their lengths, formed layers before its relaxation, and now form a three-dimensional network.", "The ground state's moments on plutonium are the spins alone, without the orbital moments that spin–orbit coupling brings. The real moments on plutonium, and their order, may be quite different, or they may vanish."]}, "run_times": {"this_property": ["Our DFT code, r²SCAN+rVV10 single point with density of states (24 atoms, 48 k-points, 294-point k-mesh for the density of states, spin-polarised): 15 min on 16 vCPUs (Intel Xeon)."]}}